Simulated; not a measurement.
{"formula": "CuFeS2", "space_group": "I-42d", "property": "relaxed structure and ground state", "method": {"name": "revPBE+D3", "program": "dft", "in_general": "The crystal is relaxed with density functional theory in a plane-wave PAW code, using revPBE+D3, with spin. That is revPBE, a GGA functional, with the D3(BJ) correction for dispersion forces. DFT starts from a learned potential's guess (PET-MAD or PET-OMat) where that lies near the starting structure, and from the starting structure too where the guess goes far. A few collinear magnetic orders are tried wherever a moment survives, and the relaxation keeps the starting symmetry unless such an order lowers it. All this is at 0 K, for perfectly ordered crystals, without zero-point energy, spin–orbit coupling or a Hubbard U.", "caveats": ["The ground state's runs didn't search the filling of the open d or f shell, so a state of lower energy, perhaps with a gap, may have been missed."]}, "caution": "Some of these results are doubtful; see the notes after them.", "values": {"volume_Å3_per_atom": 16.83, "density_g_per_cm3": 4.53, "formation_energy_eV_per_atom": -0.443, "band_gap_eV": 0.0, "magnetic_order": "antiferromagnetic", "net_spin_moment_μB_per_formula_unit": 0.0, "largest_atomic_spin_moment_μB": 2.78}, "structure": {"cell": {"a": 5.158, "c": 10.122}, "sites": [["Cu", "4a", 0, 0, 0], ["Fe", "4b", 0, 0, 0.5], ["S", "8d", 0.259, 0.25, 0.125]], "relaxed_in": "revPBE+D3", "starting_structure": "a measured one from the Crystallography Open Database", "before_relaxation": {"space_group": "I-42d", "cell": {"a": 5.289, "c": 10.422}, "sites": [["Cu", "4a", 0, 0, 0], ["Fe", "4b", 0, 0, 0.5], ["S", "8d", 0.2574, 0.25, 0.125]]}}, "measured": ["Measured at an unlisted temperature: a = 5.289 Å and c = 10.422 Å (Elliot, Acta Crystallographica B, 2010; COD 2104742). The relaxed volume is 7.6% smaller. In the measured cell, the relaxed fractional coordinates put every atom within 0.01 Å of its measured place."], "notes_on_the_results": {"notes": ["Relaxed CuFeS₂: space group I-42d, 8 atoms in the primitive cell, 16.83 Å³ per atom, 4.53 g/cm³", "Neighbours: Cu has 4 S at 2.25 Å [CuS₄ tetrahedron]. Fe has 4 S at 2.19 Å [FeS₄ tetrahedron]. S has 2 Fe at 2.19 Å and 2 Cu at 2.25 Å. The shortest Cu–Cu distance is 3.61 Å, Cu–Fe 3.61 Å and Fe–Fe 3.61 Å.", "Formation energy: −0.443 eV per atom, from fcc Cu (space group Fm-3m), ferromagnetic bcc Fe (space group Im-3m) and orthorhombic S₈ (space group Fddd).", "D3's coefficients for Fe aren't steady in this crystal. As its lengths go from 85% to 102%, their change moves D3's energy by 174 meV per atom, by the program s-dftd3. In our tests of HSE06+D3, crystals in which it moved by over 8 meV per atom typically came out 2% larger in volume than in r²SCAN+rVV10, and others 3% smaller. So this cell and its energy may be false.", "Magnetism: antiferromagnetic, with no net moment. Spins are opposed in all of the Fe–Fe pairs at 3.61 Å and in none at 5.16 Å. The spins form alternating (001) layers, 2.5 Å apart. The moments within atomic spheres, whose radii are about 0.4 of each atom's shortest bond and so grow with it, are Fe ±2.78 μB.", "This is the lowest state found from 19 collinear starts. On one structure close to the final one, rougher runs with fewer k-points give the states these energies in meV per Fe, by the share of Fe–Fe pairs that are opposed: this order (all at 3.61 Å and none at 5.16 Å), −392; 3/4 at 3.61 Å and half at 5.16 Å, −307; half at 3.61 Å and all at 5.16 Å, −179; half at 3.61 Å and none at 5.16 Å, −173; parallel, 0. With each relaxed and with the full k-points, this state lies 275 meV per Fe below the state without moments. The list leaves out further states, from −73 up.", "Band gap (revPBE+D3): none, as the valence and conduction bands overlap, by at least 0.11 eV. The density of states at the Fermi level, averaged over about 0.1 eV, is 0.19 per eV per atom."], "on_the_method": {"caveats": ["D3's coefficients for Fe aren't steady in this crystal. As its lengths go from 85% to 102%, their change moves D3's energy by 174 meV per atom, by the program s-dftd3. In our tests of HSE06+D3, crystals in which it moved by over 8 meV per atom typically came out 2% larger in volume than in r²SCAN+rVV10, and others 3% smaller. So this cell and its energy may be false.", "D3's coefficients change steeply with this crystal's size, which may have given it a false cell, energy, modulus or magnetic order."]}}, "run_times": {"this_calculation": ["revPBE+D3 single point, 17 runs: from 3 s (8 atoms, 256 k-points, light settings) to 56 s (16 atoms, 128 k-points, spin-polarised, light settings) on 4 vCPUs, summing to 6.1 min.", "revPBE+D3 single point, 9 runs (16 atoms, 128 k-points, spin-polarised, light settings): 19 s to 3.3 min each on 16 vCPUs, summing to 9.5 min.", "revPBE+D3 relaxation, 4 runs (8 atoms, spin-polarised): from 91 s (245 k-points, 9 steps) to 2.1 min (288 k-points, 10 steps) on 4 vCPUs (AMD EPYC), summing to 7.4 min.", "revPBE+D3 relaxation, 2 runs (spin-polarised): 37 s (8 atoms, 288 k-points, 6 steps) and 86 s (16 atoms, 128 k-points, 8 steps) on 16 vCPUs (AMD EPYC).", "revPBE+D3 single point with band energies, 3 runs (8 atoms, 800 k-points, spin-polarised): from 15 s (bands at 34 k-points) to 51 s (bands at 756 k-points) on 16 vCPUs (AMD EPYC), summing to 91 s.", "s-dftd3, D3 dispersion energies at several volumes (8 atoms): 2 s on 4 vCPUs (Intel Xeon).", "Together these used 4.4 vCPU-hours."]}}